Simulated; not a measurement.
{"material": "amorphous Si₇₉Al₂₁ oxynitride with 13% N", "nominal_atomic_percent": {"Al": 7.56, "N": 8.32, "O": 55.7, "Si": 28.42}, "how_its_cells_were_made": "The learned potential PET-MAD-S 1.6 cooled 6 melts of about 100 atoms (starting temperature 3900 to 4500 K) at 85 to 98 K/ps, with its pressure corrected to DFT's, to 45% of their starting temperature, and then to 300 K in a few ps. VASP, in r²SCAN+rVV10 without spin, then relaxed each glass's atoms and volume at 0 K. Springs kept the hot anions from pairing. So fast a quench leaves more disorder than a real glass has, and the composition may really crystallise or unmix.", "cell": "Number 5 of 6. One cell's values scatter about the glass's.", "atoms_in_the_cell": {"Al": 7, "N": 9, "O": 57, "Si": 30}, "structure": {"method": "A learned potential's quench, last relaxed in r²SCAN+rVV10 by our DFT code.", "cubic_cell_side_angstrom": 11.678, "positions_angstrom": {"Al": [[8.88, 4.63, 4.99], [3.68, 8.68, 7.49], [1.86, 11.12, 6.41], [10.42, 11.63, 6.51], [4.99, 5.5, 0.24], [5.78, 7.02, 2.4], [4.25, 3.85, 2.42]], "N": [[5.72, 0.77, 10.83], [1.95, 1.25, 6.44], [9.98, 6.14, 1.75], [5.53, 5.13, 2.13], [1.07, 3.8, 11.29], [9.18, 8.09, 3.72], [0.29, 5.99, 7.61], [2.94, 1.44, 3.87], [3.25, 4.13, 0.8]], "O": [[10.16, 4.15, 11.45], [0.26, 10.54, 7.21], [5.08, 5.38, 8.58], [5.67, 2.79, 8.94], [8.89, 11.41, 7.24], [1.65, 8.26, 6.92], [1.38, 2.49, 1.94], [9.43, 6.42, 8.43], [4.37, 8.02, 6.08], [2.48, 5.77, 5.95], [4.56, 0.92, 5.93], [6.59, 7.59, 4.72], [7.55, 4.12, 3.99], [11.39, 6.13, 10.22], [10.94, 1.55, 6.77], [7.52, 6.45, 2.64], [8.08, 5.72, 6.1], [7.57, 4.58, 8.56], [10.71, 11.23, 4.86], [2.78, 4.58, 9.5], [5.91, 10.51, 1.17], [1.57, 10.43, 4.88], [10.31, 4.66, 4.03], [6.97, 7.75, 10.04], [8.28, 8.21, 0.93], [0.69, 0.16, 2.83], [11.21, 8.37, 8.52], [0.73, 3.65, 6.55], [10.93, 8.46, 5.82], [5.1, 2.33, 2.71], [0.45, 2.25, 4.42], [0.68, 4.97, 2.17], [8.1, 9.42, 5.87], [3.97, 6.45, 10.82], [8.34, 6.03, 11.29], [11.51, 9.35, 3.27], [4.41, 0.58, 8.54], [3.65, 3.36, 5.91], [3.89, 0.49, 1.35], [2.96, 6.91, 8.31], [4.98, 11.26, 3.47], [11.61, 6.86, 3.83], [7.14, 9.79, 3.41], [8.12, 4.15, 1.43], [5.97, 4.52, 10.86], [3.41, 10.45, 7.07], [3.34, 4.61, 3.7], [5.99, 7.06, 0.6], [5.09, 5.6, 5.56], [6.17, 10.94, 6.88], [11.24, 3.82, 9.02], [6.51, 7.29, 7.39], [7.54, 9.48, 8.43], [9.81, 4.3, 6.91], [3.44, 2.25, 10.35], [4.89, 8.84, 8.74], [5.0, 8.54, 2.7]], "Si": [[5.69, 10.0, 2.72], [4.72, 11.57, 7.15], [10.83, 8.22, 4.19], [2.73, 3.62, 10.83], [7.75, 8.73, 4.48], [4.26, 0.95, 2.9], [1.81, 6.57, 7.13], [5.16, 0.06, 0.44], [0.56, 2.12, 6.05], [1.54, 3.94, 1.26], [4.84, 1.62, 9.72], [8.59, 5.33, 7.57], [11.37, 4.36, 7.5], [0.28, 10.75, 3.96], [3.28, 1.82, 5.54], [8.87, 7.35, 2.21], [3.75, 5.87, 9.37], [11.1, 5.58, 2.97], [7.14, 4.74, 2.58], [11.43, 4.47, 10.49], [9.18, 5.08, 0.61], [7.69, 10.39, 7.11], [0.11, 8.92, 7.09], [5.66, 7.07, 5.99], [10.97, 6.78, 8.79], [7.4, 7.33, 11.5], [6.42, 8.35, 8.65], [3.66, 4.84, 5.25], [1.35, 1.58, 3.26], [6.12, 4.31, 9.27]]}}, "density": {"method": "The volume that VASP's r²SCAN+rVV10 gave after the learned potential's quench.", "known_error": "It was 4% from the measured density (root mean square) in 45 oxide glasses and dense films.", "caution": "Some of these results are doubtful; see the notes after them.", "g_per_cm3": 2.16, "notes_on_the_results": {"caution": ["In this cell, 13% of the volume lies over 2.2 Å from any atom, where another cell of this glass has 1%. Such holes can put the density, the conductivity and the dielectric constants far under a dense film's."]}}, "thermal_conductivity": {"method": "Calculated by the harmonic theory of Allen and Feldman, in r²SCAN+rVV10 without spin, by our plane-wave PAW DFT code. That relaxed the cell's atoms again at its volume, to 0.003 eV/Å, and found its force constants by perturbation theory, at 500 eV and Γ. They were interpolated to 4×4×4 wavevectors, with the long-ranged forces of the Born charges. A mode's diffusivity sums its couplings to the others by the heat flux, and we gave that sum's delta function a Gaussian's standard deviation of 1.5 meV, which is four spacings of the lower half of the modes. The modes have Bose–Einstein statistics, and the structure is frozen at every temperature. Anharmonicity, the long free paths of sound waves, any electrons' heat and a film's interfaces are left out.", "known_error": "It usually reads low, and it failed its check on films. For about 55 bulk oxide glasses at room temperature, it gave a median 0.8 of the measured value, and 0.65 to 1.1 for eight in ten. About a quarter of those were measured as diffusivities, which we multiplied by our own heat capacities. For 19 oxide and nitride films the median was 0.8 too, but that range was 0.5 to 1.6, and it predicted the changes between one laboratory's films no better than assuming none. In–Zn and In–Ga–Zn oxides read 0.45 to 0.75, and no oxide of Hf or Zr could be checked. Other temperatures are nearly unchecked, and the cold values can be much lower still, as Si₃N₄'s was at 100 K.", "at_300_k_w_per_m_k": 0.773, "along_x_y_and_z_at_300_k_w_per_m_k": [0.753, 0.757, 0.808], "by_temperature_w_per_m_k": {"100 K": 0.361, "150 K": 0.514, "200 K": 0.625, "250 K": 0.709, "300 K": 0.773, "400 K": 0.861, "500 K": 0.917, "600 K": 0.953}}, "dielectric_response": {"method": "Perturbation theory in r²SCAN+rVV10 by our DFT code, on a shifted 2×2×2 mesh, with the ions' part from the harmonic modes at Γ. One soft mode can dominate that part in a cell.", "known_error": "These weren't themselves checked against measurements. In 356 oxide cells both constants were a median 2% above those of a method in VASP, whose static constant erred by about 25% against measured oxides. That one was 1.6 to 1.8 times too high for five of nine films with much La or Zr, and only 0.4 to 0.6 of the four highest measured constants, those of Nb₂O₅, SrTa₂O₆, LaLuO₃ and a bismuth borate.", "electronic_dielectric_constant": 2.24, "static_dielectric_constant": 4.44, "mean_born_charges_e": {"Al": 2.59, "N": -1.92, "O": -1.63, "Si": 3.07}}, "run_times": ["r²SCAN+rVV10 relaxation, perturbation theory with a field and Allen–Feldman sums in our DFT code (103 atoms): 562 s on 16 vCPUs (AMD EPYC)."]}